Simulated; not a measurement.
{"formula": "SrIF", "space_group": "P4/nmm", "property": "refractive index and optical absorption", "method": {"name": "r²SCAN with spin–orbit coupling, by independent particles, with the shift that would give HSE06's gap without the coupling, and without excitons, local fields or phonons", "program": "dft", "known_error": "In our tests it missed 15 measured gaps of compounds of Tl, Pb or Bi by 0.4 eV on average, mostly too low, and eight refractive indices were 4% too high."}, "notes": ["Each transition is smeared by 0.1 eV, which limits how well an onset is placed.", "Local fields would lower the index and the absorption most for light polarised perpendicular to its layers. In our tests on four layered semiconductors, that index less the one within the layers was 0.2 to 0.6 too high, so a large birefringence may be half the real one, and a small one many times too small or of the wrong sign.", "The onsets rest on HSE06's gap, which is too narrow in such halides, and leave out excitons, which lower a real edge and so take back part of that error. In our tests on five, that gap lay from 1.5 eV under the measured edge of absorption to 0.3 above it.", "The remaining notes are on the crystal's structure and ground state.", "The gap of a halide in r²SCAN+rVV10 is typically 25 to 35% too narrow, by our tests.", "With spin–orbit coupling a gap in r²SCAN+rVV10 is usually too narrow, so it needn't be nearer the real one than the gap without."], "caution": "The crystal's structure or ground state is in some doubt; see the notes after the results.", "structure": {"origin_choice": 2, "cell": {"a": 4.245, "c": 8.784}, "sites": [["Sr", "2c", 0.25, 0.25, 0.1505], ["I", "2c", 0.25, 0.25, 0.6682], ["F", "2a", 0.75, 0.25, 0]], "relaxed_in": "r²SCAN+rVV10", "starting_structure": "a calculated one from the Materials Project"}, "values": {"refractive_index_at_long_wavelengths": 1.87, "electronic_permittivity": 3.49, "refractive_index_at_589_nm": 1.91, "refractive_index_at_589_nm_by_polarisation": {"across c": 1.93, "along c": 1.87}, "birefringence_at_long_wavelengths": 0.058, "birefringence_at_589_nm": 0.064, "abbe_number": 30, "onset_of_direct_absorption_at_1_per_μm_eV": 5.4, "onset_above_band_gap_eV": 0.2, "onset_of_direct_absorption_at_10_per_μm_eV": 5.84, "direct_absorption_at_589_nm_per_μm": 0, "efficiency_of_an_ideal_solar_cell_0.5_μm_thick_by_direct_absorption_percent": 0.0}, "ground_state": {"method": "r²SCAN+rVV10", "program": "dft", "energy_above_hull_meV_per_atom": 0, "magnetic_order": "none"}, "notes_on_the_results": {"notes": ["Every transition is moved up by 0.51 eV, which without the coupling would make the least direct gap 5.53 eV, as in HSE06. The coupling narrows r²SCAN's least direct gap by 0.33 eV, to 4.69 eV, which the shift makes 5.20 eV. It narrows r²SCAN's band gap by 0.33 eV, and the same change turns the 5.53 eV in HSE06 into 5.20 eV.", "Some polarisation reaches 1 per μm at 5.37 eV, and at 5.57 eV all of them do, a spread of 0.20 eV. By axis, it is first reached at 5.37 eV across c and 5.57 eV along c.", "Up to 12 eV, the mean ε₂, smoothed by 0.1 eV, has a peak of 6.7 at 7.6 eV.", "Without the coupling, by the same functional and shift, absorption would reach 1 per μm at 5.67 eV, which is 0.14 eV above its band gap of 5.53 eV; the spread between polarisations would be 0.24 eV; the index at 589 nm would be 1.91; the Abbe number would be 30.9; a film's efficiency would be 0.0%.", "The remaining notes are on the crystal's structure and ground state.", "Learned potentials relaxed some other structures of this formula and put them higher, and DFT didn't calculate them, so one may still be lower."]}, "run_times": {"this_property": ["r²SCAN single point, 2 runs (6 atoms): 6 s (216 k-points) and 7 s (64 k-points) on 4 vCPUs (Intel Xeon).", "r²SCAN single point with band energies, 2 runs (6 atoms, 64 k-points): 6 s (bands at 3 k-points) and 7 s (bands at 63 k-points) on 4 vCPUs (Intel Xeon).", "HSE06 single point with band energies (6 atoms, 75 k-points, bands at 5 k-points): 7 s on 16 vCPUs (AMD EPYC).", "r²SCAN+SOC single point with band energies (6 atoms, 64 k-points, with a search for the band edges over many further k-points): 7 s on 16 vCPUs (Intel Xeon).", "r²SCAN+SOC single point with independent-particle optics (6 atoms, 128 k-points, 16,000-point k-mesh for the optics, 148 bands): 5.5 min on 16 vCPUs (AMD EPYC).", "r²SCAN single point with independent-particle optics (6 atoms, 128 k-points, 16,000-point k-mesh for the optics, 74 bands): 41 s on 16 vCPUs (AMD EPYC).", "r²SCAN single point with independent-particle optics (6 atoms, 100 k-points, 50-point k-mesh for the optics, 74 bands, k·p interpolation between the k-points): 28 s on 4 vCPUs (AMD EPYC).", "Together these used 1.8 vCPU-hours."]}}